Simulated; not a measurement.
{"formula": "InSiTe3", "space_group": "P-31m", "property": "point defect", "of": {"defect": "O on Te's site"}, "method": {"name": "HSE06 supercell at one k-point, with the atoms held where r²SCAN+rVV10 left them after a search in PBEsol, and corrected for its size", "program": "VASP 6.6.1, with our DFT code for the band gap and the permittivities, and pydefect 0.10.1 for the correction", "known_error": "This sort of defect wasn't checked systematically, but donors' levels deeper than 0.1 eV were 0.3 eV from measured ones on average, and anion vacancies' 0.5 eV."}, "notes": ["Charges from +2 to −2 were calculated, in a supercell of 50 atoms whose images lie 10.1 Å apart. There, at one mean-value k-point, away from Γ, VASP relaxed 14 defect structures with PBEsol, and then, with r²SCAN+rVV10, the best at each charge that the defect held. A relaxation stops, often at its first step in the second functional, once it is predicted to gain under 4 meV more in the first or 8 meV in the second, and that gain is counted. One that runs out of steps may have up to 50 meV left. The size correction (after Kumagai and Oba) uses a static permittivity of 9 to 21 by axis.", "An electron that might trap itself beside it wasn't sought. Only the nearest neighbours are listed, so longer bonds may be left out.", "The remaining notes are on the crystal's structure and ground state.", "Without spin–orbit coupling, a narrow gap in r²SCAN+rVV10 of a compound of Sb, Te, Hg or Tl can be too wide as well as too narrow.", "With spin–orbit coupling a gap in r²SCAN+rVV10 is usually too narrow, so it needn't be nearer the real one than the gap without."], "caution": "Some of these results are doubtful; see the notes after them.", "values": {"host_band_gap_eV": 0.95, "stable_charges": [2, 0], "transition_levels": [{"charges": "+2/0", "above_valence_band_eV": 0.25, "below_conduction_band_eV": 0.7}]}, "structure": {"cell": {"a": 7.076, "c": 7.212}, "sites": [["In", "2c", "1/3", "2/3", 0], ["Si", "2e", 0, 0, 0.1602], ["Te", "6k", 0.3389, 0, 0.2627]], "relaxed_in": "r²SCAN+rVV10", "starting_structure": "a calculated one from the Materials Project"}, "ground_state": {"method": "r²SCAN+rVV10", "program": "our DFT code", "energy_above_hull_meV_per_atom": 0, "magnetic_order": "none"}, "notes_on_the_results": {"notes": ["VASP then ran HSE06 on three of the defect's structures and on the perfect cell, with the atoms held. Those are the states that were stable in r²SCAN or might become so, and the hybrid hasn't tested any other charge. The valence-band top is the perfect cell's highest level, moved by r²SCAN's step from its k-point to the true top, and the gap of 1.0 eV is HSE06's by our DFT code. These values leave out spin–orbit coupling, which narrows the ground state's gap by 0.10 eV.", "As the Fermi level rises through the gap, the defect's charge goes from +2 to 0. (+2/0) lies 0.25 eV above the valence-band top and 0.70 eV below the conduction-band bottom. It takes more than one electron at once (negative U), and there the charge +1 lies 0.31 eV higher. No negative state was found to be stable in the gap.", "Counting from the valence-band top, the study from r²SCAN+rVV10's energies, in the same gap, has (+2/0) at 0.12 eV.", "At a charge of 0, it has 1 Si at 1.65 Å and 2 In at 2.43 to 2.46 Å, where Te had 1 Si at 2.51 Å and 2 In at 3.01 Å, and lies 0.9 Å off the site. At a charge of +2, it has 1 Si at 1.61 Å and 1 In at 2.15 Å, where Te had 1 Si at 2.51 Å and 2 In at 3.01 Å, and lies 0.7 Å off the site, and 2 Te atoms have moved 0.7 to 0.9 Å towards the defect's site.", "That near the valence-band top, and at so high a charge, (+2/0) may not lie in the gap at all, given the error of the correction for the cell's size."]}, "run_times": {"this_property": ["Our DFT code, r²SCAN single point, 2 runs (10 atoms): 5 s (4×4×4 k-mesh) and 7 s (150 k-points) on 4 vCPUs (AMD EPYC).", "Our DFT code, r²SCAN single point with band energies (10 atoms, 81 k-points, bands at 66 k-points): 5 s on 16 vCPUs (AMD EPYC).", "Our DFT code, r²SCAN single point with band energies, 4 runs (10 atoms): from 6 s (4×4×4 k-mesh, bands at 4 k-points) to 8 s (81 k-points, bands at 33 k-points) on 4 vCPUs (AMD EPYC), summing to 29 s.", "Our DFT code, HSE06 single point with band energies (10 atoms, 4×4×4 k-mesh, bands at 3 k-points): 86 s on 16 vCPUs (AMD EPYC).", "Our DFT code, r²SCAN DFPT Γ-point phonons, permittivity and Born charges with their ground state (10 atoms, 81 k-points, 192-point k-mesh for the density and further k-points of its own for the field's response): 76 s on 16 vCPUs (AMD EPYC).", "pydefect, finite-size charge corrections, 17 runs: 2 to 4 s each on 4 vCPUs (AMD EPYC), summing to 55 s.", "Its runs, timed or not, include those on the perfect crystal, and the semilocal search for the defect's structures."]}}